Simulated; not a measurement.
{"formula": "BaHgOsO6", "space_group": "C2", "property": "refractive index and optical absorption", "method": {"name": "r²SCAN by independent particles, moved to HSE06's gap, without excitons, local fields, phonons or spin–orbit coupling", "program": "dft", "known_error": "In our tests on 54 crystals with direct gaps over 1.2 eV, it missed the refractive index measured below the gap by 3% on average, while Abbe numbers were about a quarter too high, and absorption near the edge was often only half the measured."}, "notes": ["If p, d or f levels of Hg and Os form a band edge, spin–orbit coupling mixes them, which can brighten a weak or forbidden transition, though not one that parity forbids, and can shrink the spread between polarisations.", "The onsets share the error of HSE06's gap. In our tests on 13 compounds of Ru, Rh or Os without moments, to which it gave under 2.3 eV, HSE06's gap was always wider than the measured one, by 0.35 eV on average.", "Coordinates of k are in the reciprocal axes of the conventional cell.", "The remaining notes are on the crystal's structure and ground state.", "The gap in r²SCAN is typically 20 to 30% too narrow, by our tests."], "caution": "Some of these results are doubtful; see the notes after them.", "values": {"refractive_index_at_long_wavelengths": 2.3, "electronic_permittivity": 5.29, "refractive_index_at_589_nm": 2.6, "refractive_index_at_589_nm_by_polarisation": {"at 21° from c": 2.33, "at 19° from a": 2.72, "along b": 2.74}, "birefringence_at_long_wavelengths": 0.292, "birefringence_at_589_nm": 0.411, "abbe_number": null, "onset_of_direct_absorption_at_1_per_μm_eV": 2.47, "onset_above_band_gap_eV": 0.07, "onset_of_direct_absorption_at_10_per_μm_eV": 2.49, "direct_absorption_at_589_nm_per_μm": 0, "efficiency_of_an_ideal_solar_cell_0.5_μm_thick_by_direct_absorption_percent": 12.7}, "structure": {"cell": {"a": 5.894, "b": 10.289, "c": 5.153, "beta": 91.43}, "sites": [["Ba", "2a", 0, 0, 0], ["Hg", "2b", 0, 0.6287, 0.5], ["Os", "2b", 0, 0.2834, 0.5], ["O", "4c", 0.1631, 0.2452, 0.2254], ["O", "4c", 0.1848, 0.3976, 0.6498], ["O", "4c", 0.1962, 0.1354, 0.66]], "relaxed_in": "r²SCAN", "starting_structure": "a calculated one from the Alexandria database"}, "ground_state": {"method": "r²SCAN", "program": "dft", "energy_above_hull_meV_per_atom": 53, "magnetic_order": "none"}, "notes_on_the_results": {"notes": ["Every transition is moved up by 0.92 eV, which makes the least direct gap 2.47 eV, as in HSE06. The band gap in HSE06 is 2.40 eV, and without phonons nothing is absorbed between the two.", "The transition across r²SCAN's least direct gap, at a point near k = (0.5, 0, 0.31), is weak: its Kane energy 2|p|²/m is 0.10 eV, as a mean over polarisations. No transition at that point up to 3.0 eV higher has a mean Kane energy of 1 eV. But absorption is strong just above that gap, so the transition across the least direct gap doesn't describe the edge.", "Some polarisation reaches 1 per μm at 2.47 eV, and at 2.58 eV all of them do, a spread of 0.11 eV. The first polarisation lies at 23° from a and the last at 23° from c, 88° apart.", "Up to 9 eV, the mean ε₂, smoothed by 0.1 eV, has 5 peaks, of which the lowest in energy and the most prominent are 5.2 at 2.9 eV, 6.2 at 4.0 eV, 2.6 at 6.8 eV and 4.0 at 7.9 eV.", "The mean index rises by 0.3769 from 656 to 486 nm, for an Abbe number of 4.3, which doesn't count, since the crystal absorbs at or near those wavelengths.", "Sunlight (AM1.5G) offers 7.6 mA/cm² above the band gap of 2.40 eV, of which a film 500 nm thick on a mirror, with no reflection at its front, absorbs 6.6 by direct transitions. With only the radiative loss of a perfect absorber with that gap, a film's efficiency would be 12.7%.", "Spin–orbit coupling, which is left out, narrows the least direct gap by 0.10 eV, and may move the onsets by as much."]}, "run_times": {"this_property": ["HSE06 single point with band energies (9 atoms, 90 k-points, bands at 11 k-points): 56 s on 16 vCPUs (Intel Xeon).", "r²SCAN single point with independent-particle optics (9 atoms, 120 k-points, 60-point k-mesh for the optics, 83 bands, k·p interpolation between the k-points): 56 s on 4 vCPUs (Intel Xeon).", "r²SCAN single point with independent-particle optics (9 atoms, 120 k-points, 1 k-point for the optics, 25 empty bands): 31 s on 4 vCPUs (Intel Xeon).", "Together these used 21 vCPU-minutes."]}}